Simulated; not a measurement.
{"formula": "PbTe", "space_group": "Fm-3m", "property": "barrier to an ion's migration", "of": {"ion": "Pb", "charge": 2, "mechanism": "interstitial", "path": "the easiest"}, "method": {"name": "r²SCAN+rVV10 in a supercell, on paths from nudged elastic bands in the learned potential PET-OMat", "program": "The DFT code, with UPET 0.3.1 and ASE 3.30 for the paths", "known_error": "For insulators' own interstitials we have compared only four barriers with measurements, and plain r²SCAN was 0.2 to 0.4 eV too low for F in three fluorites, and 0.06 for Ag in AgBr."}, "notes": ["The barrier is the least energy, above the lowest form of one isolated interstitial, at which the hops that were found join into an endless path. The energy to make the interstitial, its binding to other defects, and zero-point motion are left out.", "Each energy has its own size correction, for the strain between the defect and its periodic copies, which the potential finds in a cell of 324 atoms.", "Within one search, any second potential only recalculates the energies, with no atom moved, and its figures aren't given here.", "The search follows a limited number of forms and hops, and can miss a lower path.", "Fixed settings of the search for hops, unless a run says otherwise: BFGS relaxes the defect's forms to 0.015 eV/Å or for 150 steps, whichever comes first. A band starts with 5 to 9 images between its ends, and has springs of 1 eV/Å² and the improved tangent. FIRE moves it to 0.3 eV/Å or for 25 steps, and then, with its top image climbing and looser limits for the others, to 0.04 eV/Å or for 80 steps. A band that passes a resting place is split there. A top image that hasn't settled is then moved on its own, by BFGS. A hop is given up if its ends relax to other places, if over 0.12 eV/Å is left on its top image, or if an atom jumps over 2.2 Å between images. In a larger cell BFGS relaxes each form and saddle to 0.01 eV/Å or for 110 steps, with a saddle kept from moving along its band. Any band still running 120 minutes into the search is stopped, and so is any relaxation at 180 minutes.", "Fixed settings of DFT's correction of a hop: it takes up to 10 quasi-Newton steps, which start from the potential's force constants and move no atom over 0.2 Å. They end once the next is predicted to change the energy by under 0.02 eV, or 0.06 after the last that is allowed, and that change is added. A saddle whose first forces reach 0.15 eV/Å (rms) is also tested by a step off it.", "The values leave out spin–orbit coupling.", "The remaining notes are on the crystal's structure and ground state.", "The ground state's two gaps alone don't show whether spin–orbit coupling has inverted the bands.", "Without spin–orbit coupling, the gap in r²SCAN+rVV10 of a compound of Pb, Bi or Po can be far wider than the real one, as it is in PbTe and Bi₂Te₃.", "With spin–orbit coupling a gap in r²SCAN+rVV10 is usually too narrow, unless the bands are inverted, so it needn't be nearer the real one than the gap without."], "values": {"barrier_eV": 0.58, "path_crosses_the_crystal": "in all three directions", "hops_calculated_in_DFT": [{"between": "two like interstitial sites", "atoms_move_by_Å": [2.8, 2.8], "saddle_above_the_lowest_form_eV": 0.58}], "neighbours_of_the_ion_that_moves_farthest": {"at_the_limiting_saddle": "3 Te at 2.95 Å and 1 Pb at 2.95 Å", "nearest_other_atom_there": "Pb at 3.57 Å", "nearest_Te_there_had_they_not_moved": "2.63 to 2.79 Å"}, "size_correction_in_the_barrier_eV": 0.06, "by_the_learned_potential_alone": {"barrier_eV": 0.4, "energies_along_the_limiting_hop_without_size_correction_eV": [0.0, 0.09, 0.24, 0.35, 0.25, 0.09, 0.0], "limiting_hop_bows_by_Å": 0.0}}, "structure": {"cell": {"a": 6.492}, "sites": [["Pb", "4a", 0, 0, 0], ["Te", "4b", 0.5, 0.5, 0.5]], "relaxed_in": "r²SCAN+rVV10", "starting_structure": "a measured one from the Crystallography Open Database"}, "ground_state": {"method": "r²SCAN+rVV10", "program": "dft", "energy_above_hull_meV_per_atom": 0, "magnetic_order": "none"}, "notes_on_the_results": {"notes": ["The supercell has 54 atoms and repeats every 13.8 Å, with the crystal's lattice held. The interstitial is made by adding Pb²⁺, against a uniform background charge, so no polaron goes with it. PET-MAD was tried first, but didn't reach the saddle of a hop that might decide the barrier.", "The potential's own values, the hops' lengths and the size corrections come from structures that the learned potential PET-OMat relaxed and DFT didn't. The potential was trained on PBE, and has no notion of charge.", "As the potential relaxes it, without DFT, the interstitial is at (0.25, 0.25, 0.25), with 4 Te at 3.08 Å and 4 Pb at 3.26 Å.", "On the potential's interstitial and saddle, r²SCAN+rVV10 found forces of 0.16 eV/Å (rms). Relaxing them in r²SCAN+rVV10 moved atoms by up to 0.16 Å. That took 1 step for the interstitial and 2 steps for the saddle."]}, "run_times": {"this_property": ["The learned potential PET-MAD, relaxations and nudged elastic bands for an interstitial's hops (55 atoms, minima and saddles relaxed again with 325 atoms): 1.7 min on 16 vCPUs (AMD EPYC).", "The learned potential PET-OMat, relaxations and nudged elastic bands for an interstitial's hops (55 atoms, at least 3 paths, minima and saddles relaxed again with 325 atoms): 87 s on 16 vCPUs (AMD EPYC).", "The learned potential PET-OMat, finite-difference Hessian to precondition DFT's steps, 2 runs (55 atoms): 20 to 21 s each on 4 vCPUs (Intel Xeon).", "r²SCAN+rVV10 single point, 6 runs (55 atoms, 1 k-point, charged cell): 66 s to 2.3 min each on 16 vCPUs, summing to 10 min.", "Together these used 3.6 vCPU-hours."]}}